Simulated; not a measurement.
{"formula": "RbNaSe3", "space_group": "Cmc2_1", "property": "spin–orbit splittings at the band edges", "method": {"name": "r²SCAN with spin–orbit coupling", "program": "dft", "known_error": "In our tests on 11 semiconductors with no atom heavier than tellurium, r²SCAN's split-off energies were typically 5% under the measured ones (in Carrier and Wei, arXiv:cond-mat/0403409), while its gaps are usually too narrow, and its spin splittings have had only one test against measurement (Sakano et al., arXiv:1205.3005)."}, "notes": ["The bands, and so the gap, were made self-consistent with spin–orbit coupling, with no atom moved.", "Coordinates of k are in the reciprocal axes of the conventional cell.", "The remaining notes are on the crystal's structure and ground state.", "The gap in r²SCAN+rVV10 is typically 20 to 30% too narrow, by our tests."], "values": {"r²SCAN_gap_without_the_coupling_eV": 1.18, "r²SCAN_gap_with_the_coupling_eV": 1.17, "valence_top_at": "near k = (0.58, 0, 0)", "conduction_bottom_at": "near k = (0, 0.67, 0)", "valence_spin_splitting_meV": 14, "conduction_spin_splitting_meV": 2}, "structure": {"cell": {"a": 7.569, "b": 9.775, "c": 7.908}, "sites": [["Rb", "4a", 0, 0.0094, 0], ["Na", "4a", 0, 0.3661, 0.0467], ["Se", "4a", 0, 0.332, 0.5853], ["Se", "8b", 0.2427, 0.2779, 0.7658]], "relaxed_in": "r²SCAN+rVV10", "starting_structure": "a calculated one, made by putting other elements into a structure from the Materials Project or the Crystallography Open Database and relaxing it with the learned potential PET-OMat"}, "ground_state": {"method": "r²SCAN+rVV10", "program": "dft", "energy_above_hull_meV_per_atom": 24, "magnetic_order": "none"}, "notes_on_the_results": {"notes": ["Without the coupling, neither edge is a threefold level that lies clear of the other bands, so no split-off energy is given.", "Spins at the valence edge: the band's two branches lie 14 meV apart, with their spins along [0 1 0]. The edge is a valley away from the k-points at which time reversal makes them meet, so it has no linear coefficient. Of such points the band comes nearest to the edge at the zone-boundary point k = (0.5, 0.5, 0), 27 meV lower, near which its branches part by 2αk, with α of 0.15 eV Å roughly along [3 −2 0], 0.12 along [0 0 1], and next to nothing at right angles to both.", "Spins at the conduction edge: the band's two branches lie 1.7 meV apart. The edge is a valley away from the k-points at which time reversal makes them meet, so it has no linear coefficient. Of such points the band comes nearest to the edge at the zone-boundary point k = (0, 1, 0), 13 meV higher, near which its branches part by 2αk, with α of 0.19 eV Å along [1 0 0] and next to nothing across it."]}, "run_times": {"this_property": ["r²SCAN single point, 2 runs (10 atoms): 8 s (36 k-points) and 41 s (128 k-points) on 4 vCPUs.", "r²SCAN single point with band energies, 3 runs (10 atoms, 36 k-points): from 9 s (bands at 18 k-points) to 51 s (bands at 53 k-points) on 4 vCPUs, summing to 85 s.", "r²SCAN+SOC single point with band energies (10 atoms, 36 k-points, with a search for the band edges over many further k-points): 54 s on 16 vCPUs (Intel Xeon).", "Together these used 23 vCPU-minutes."]}}